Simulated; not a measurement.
{"formula": "Nb4GaC2S", "space_group": "P-6m2", "property": "optical response and colour of a metal", "method": {"name": "r²SCAN", "program": "dft", "known_error": "In our tests on 21 metals, its reflectance near 633 nm missed the measured one by 4 percentage points in the median, but by 19 to 28 in copper, TiN and AuAl₂, and in an earlier test by 38 in VN."}, "notes": ["The spectrum is that of independent particles, without local fields or spin–orbit coupling. The free electrons' damping isn't calculated, but taken as 0.1 eV. The transitions between bands are smeared by 0.1 eV, and their lifetimes, which would smooth peaks and dips, are left out.", "A reflectance is a flat surface's at normal incidence, and the colour is that of its mirror reflection in daylight. They and ε are means over polarisations. The film is free-standing and has that mean ε, and the sunlight is AM1.5G. The sphere is far smaller than the wavelength, and a value for a range is a mean over photon energy.", "The lowest plasmon is taken as the first energy at which ε₁ rises through zero with an ε₂ under 2, or under 5 if that zero is sharp. The strongest peak of energy loss can lie far higher. Over 8 eV ε₁ often grazes zero, so the plasmon can be many eV wide, and another zero could have counted. Its energy hasn't been tested against measurement."], "structure": {"cell": {"a": 3.233, "c": 12.476}, "sites": [["Nb", "2g", 0, 0, 0.3562], ["Nb", "2h", "1/3", "2/3", 0.1707], ["Ga", "1a", 0, 0, 0], ["C", "2i", "2/3", "1/3", 0.2613], ["S", "1d", "1/3", "2/3", 0.5]], "relaxed_in": "r²SCAN", "starting_structure": "a calculated one from the Open Quantum Materials Database"}, "values": {"unscreened_plasma_energy_of_free_electrons_eV": 4.5, "least_unscreened_plasma_energy_over_polarisations_eV": 1.83, "polarisation_of_plasmon_and_onset": "across c", "lowest_plasmon_eV": 21.56, "interband_onset_eV": null, "reflectance_percent": {"450 nm": 48, "550 nm": 48, "633 nm": 50, "650 nm": 52}, "permittivity_at_633_nm": {"ε1": -1.4, "ε2": 15}, "interband_ε2": {"0.5 eV": 71, "0.75 eV": 68, "1 eV": 54, "1.25 eV": 29, "1.5 eV": 26, "2 eV": 15, "3 eV": 14, "5 eV": 9.7}, "plasmonic_quality_−ε1/ε2_at_633_nm": 0.09, "colour_CIELAB": {"L*": 75, "a*": 0, "b*": 1, "C*": 1}, "sunlight_absorbed_by_an_opaque_piece_percent": 40, "daylight_through_a_10_nm_film_percent": 28, "width_of_hyperbolic_range_eV": 0.14, "absorption_of_a_small_sphere_in_water_um2_per_um3": {"400 to 700 nm": 15, "700 to 1350 nm": 5.0}, "mean_interband_ε2_from_800_to_2500_nm": 50}, "ground_state": {"method": "r²SCAN", "program": "dft", "energy_above_hull_meV_per_atom": 16, "magnetic_order": "none"}, "notes_on_the_results": {"notes": ["The free electrons' plasma energy is 4.50 eV (5.4 across c and 1.8 along c). The plasmon is given for light polarised across c, where the crystal conducts best. That polarisation's ε₁ first rises through zero at 1.93 eV, but with an ε₂ of 12 that is too damped to count as a plasmon. The lowest zero that is sharp, or has little loss, is the plasmon at 21.56 eV.", "Up to 8 eV, the mean ε₂ of the transitions between bands has local peaks of 78 at 0.6 eV and 12 at 6.4 eV. For light polarised across c, the ε₂ of the transitions between bands is already over 1 at 0.3 eV, the lowest energy that is looked at, so no onset is given. A clear window, in which it stays under 1 just above the plasmon, is looked for only where the plasmon lies under 5 eV.", "At 633 nm, by axis, ε is 1.1 + 12i across c and −6.2 + 20i along c. Depending on the polarisation, it reflects 44% across c and 61% along c, a contrast of 16 points by the unrounded values.", "The absorption of a small sphere of it in water has no strong, clear peak between 0.5 and 5 eV, but rises to 42 μm² per μm³ by 5 eV. The sphere's plasmon needs ε₁ near −3.5 and a small ε₂.", "From 0.3 eV, the lowest energy that is looked at, to 0.44 eV the crystal is hyperbolic: ε₁ is negative for one polarisation and positive for another, and in both larger in size than ε₂. The loss matters least at 0.31 eV, where ε is −212 + 112i across c and 102 + 54i along c. Its upper end is set by the positive ε₁, and just beyond it ε is 109 + 110i along c."]}, "run_times": {"this_property": ["r²SCAN single point with independent-particle optics (8 atoms, 676 k-points, 97 bands, k·p interpolation between the k-points): 77 s on 4 vCPUs (AMD EPYC)."]}}